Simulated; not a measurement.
{"formula": "Li2YScTe4", "space_group": "P2/m", "property": "electric field gradients and quadrupole couplings", "method": {"name": "r²SCAN+rVV10", "program": "dft", "known_error": "In our tests on 74 crystals, 83 quadrupole couplings of various elements lay typically 10% from the measured ones, and within 25% four times in five, though small ones can be far off."}, "notes": ["The gradients are for atoms at rest. Vzz is the tensor's principal value of largest size. A coupling is the size of eQVzz/h, for the isotope's tabulated quadrupole moment Q (Stone, IAEA, INDC(NDS)-0833, 2021). A site's number counts its element's sites in the structure's order.", "Spin–orbit coupling is left out, which can move the gradients at and beside Te. In our tests it moved some heavy elements' by next to nothing, and Bi's in Bi₂Se₃ by over half.", "The remaining notes are on the crystal's structure and ground state.", "Without spin–orbit coupling, a narrow gap in r²SCAN+rVV10 of a compound of Sb, Te, Hg or Tl can be too wide as well as too narrow.", "With spin–orbit coupling a gap in r²SCAN+rVV10 is usually too narrow, so it needn't be nearer the real one than the gap without."], "values": {"sites": {"Li1": {"Vzz_1e21_V_per_m2": 0.007, "asymmetry": 0.14, "isotope": "7Li", "quadrupole_coupling_size_MHz": 0.0064, "highest_NQR_line_MHz": 0.0032}, "Li2": {"Vzz_1e21_V_per_m2": 0.008, "asymmetry": 0.35, "isotope": "7Li", "quadrupole_coupling_size_MHz": 0.0076, "highest_NQR_line_MHz": 0.0039}, "Y": {"Vzz_1e21_V_per_m2": -0.61, "asymmetry": 0.19}, "Sc": {"Vzz_1e21_V_per_m2": -0.45, "asymmetry": 0.27, "Vzz_axis": "at 41° to its shortest bond (to Te)", "isotope": "45Sc", "quadrupole_coupling_size_MHz": 2.4, "highest_NQR_line_MHz": 0.511}, "Te1": {"Vzz_1e21_V_per_m2": 5.41, "asymmetry": 0.27}, "Te2": {"Vzz_1e21_V_per_m2": -5.51, "asymmetry": 0.4}}}, "structure": {"cell": {"a": 7.344, "b": 4.235, "c": 7.388, "beta": 109.28}, "sites": [["Li", "1a", 0, 0, 0], ["Li", "1e", 0.5, 0.5, 0], ["Y", "1f", 0, 0.5, 0.5], ["Sc", "1g", 0.5, 0, 0.5], ["Te", "2m", 0.261, 0, 0.7526], ["Te", "2n", 0.2615, 0.5, 0.254]], "relaxed_in": "r²SCAN+rVV10", "starting_structure": "a calculated one from the Alexandria database"}, "ground_state": {"method": "r²SCAN+rVV10", "program": "dft", "energy_above_hull_meV_per_atom": 16, "magnetic_order": "none"}, "run_times": {"this_property": ["r²SCAN+rVV10 single point with electric field gradients (8 atoms, 168 k-points): 20 s on 4 vCPUs (Intel Xeon)."]}}